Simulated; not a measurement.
{"material": "amorphous SiO₂/largely crystalline HfO₂ with an oxide layer of 75% Lu and 25% Ge", "family": "dipole layers between amorphous silica and largely crystalline hafnia", "design": {"dopant": "Ge", "codopant": "Lu", "share": 75}, "added_cations_1e14_per_cm2": {"Ge": 1.81, "Lu": 5.44}, "method": "Learned potentials made this structure. NEP89 quenched the two films, and PET-MAD relaxed them, and then, with every mass set to 25 u, melted the middle of the stack at 5000 K, held it at 3200 K for 4.5 ps, cooled it to 1400 K in 9 ps and then to 100 K, and relaxed it. r²SCAN at 500 eV (PAW, Γ point, dipole correction) then relaxed it for up to 12 steps, towards 0.12 eV/Å. Atoms tagged 0 stayed where the potentials put them, and those tagged 2 moved as one body. The undoped stacks' and crystalline oxides' values were calculated beforehand in the DFT code, with the same PAW files. A threshold shift is the vacuum step of a blank, which is the same stack with a layer of HfO₂, less this stack's.", "check_against_measurements": "This method missed its check: for six elements, differences between mean shifts were 0.32 V off, where 0.25 was allowed and predicting no change gives 0.44. That supports a large change's direction, and not its size. The other quantities are unchecked. No measured shift was compared for Ge. No measured shift was compared for Lu.", "limits": "There is no silicon channel, gate metal or fixed charge, and the layer was put at the interface by hand. The potentials have no explicit long-range electrostatics. PET-MAD's energies favour large dipoles more than r²SCAN's do, so it probably exaggerates differences between layers. The slab's free faces can set its gap. The melt's height is fixed by an assumed volume for each oxide, which the added thickness mostly repeats.", "note": "This is one small glass. Its step scatters from glass to glass by 0.6 to 1.2 V, depending on the layer, so only the mean of many is a prediction. A state's shares are as the DFT code divides it among the atoms, and another division would give other shares.", "zero_of_the_shifts": "The blank only adds HfO₂ to HfO₂, which should shift nothing, yet its vacuum step lies 0.26 ± 0.05 V from that of the stack with no layer, for an unknown cause. So the zero of these shifts is unsure by about that much, and those from the blank were mostly more negative than the measured ones. This layer's mean shift is negative from the blank and positive from the stack with no layer, so the calculation doesn't show which way it moves a threshold.", "threshold_shift_of_all_cells_V": {"mean": -0.256, "standard_error": 0.082, "cells": 127, "mean_from_the_stack_with_no_layer": 0.015}, "r2SCAN": {"vacuum_step_hafnia_less_silica_eV": -1.542, "slab_gap_eV": 4.376, "highest_filled_state_shares": {"Si": 0.01, "O": 0.83, "Hf": 0.02, "Lu": 0.14, "Ge": 0.0}, "lowest_empty_state_shares": {"Si": 0.0, "O": 0.4, "Hf": 0.6, "Lu": 0.0, "Ge": 0.0}, "threshold_shift_V": -0.479, "largest_force_left_eV_per_angstrom": 0.222, "dopants": {"Ge": {"effective_coordination_number": 3.94, "oxygen_bond_angstrom": 1.764, "share_of_its_oxygens_on_Si": 0.0, "share_of_its_oxygens_on_Hf": 0.71}, "Lu": {"effective_coordination_number": 4.54, "oxygen_bond_angstrom": 2.172, "share_of_its_oxygens_on_Si": 0.5, "share_of_its_oxygens_on_Hf": 0.31}}, "Si_O_Si_bridges": 43, "oxygens_on_one_Si": 10, "O_O_bonds": 0}, "structure_from_the_learned_potentials": {"cell_angstrom": [10.5, 10.5, 29.0], "elements": "Si O Si O Si O Si Si O O O Si O Si O O O Si O O O O Si O Si O O O O Si O O O O O O Si Si Si Si Si O O O O O Si O O O O O O O O O Si O O O Si Si O O O Si O Si O O Si Si O O Hf Hf O O Hf O Hf O O O O Hf Hf O Hf O Hf O O Hf O O O O O Hf O Hf O O O O Hf O O O O Hf O O Hf O O Hf Hf O O Hf O Hf Hf O Hf O O O Hf O O O Hf O O O O O O Hf Hf O O Lu O O Lu Ge O O Lu O Lu O O Lu O O O O Lu Ge O", "tags": "010100001111110111111101100110010010111010000111100000100001010011010010121221122121122112221112211121211111221211112211122212121221221222121222111111111111111111111", "positions_angstrom": [[3.743, 9.258, 7.254], [6.007, 3.067, 10.735], [0.996, 9.025, 6.412], [4.375, 1.106, 10.796], [5.669, 6.847, 7.42], [3.729, 0.395, 7.467], [1.188, 6.043, 6.093], [9.689, 3.949, 5.862], [9.284, 8.901, 12.548], [1.808, 2.451, 14.641], [9.987, 3.704, 12.324], [8.728, 1.207, 9.322], [1.367, 8.118, 10.52], [2.704, 3.69, 12.017], [6.398, 7.084, 8.845], [6.701, 6.721, 17.976], [3.006, 10.199, 12.34], [1.473, 7.445, 15.986], [0.116, 4.633, 9.952], [9.037, 10.417, 10.302], [5.763, 5.331, 12.471], [1.965, 2.2, 11.835], [3.985, 4.706, 6.214], [4.704, 1.448, 13.445], [4.592, 0.366, 12.29], [5.349, 4.508, 5.289], [6.988, 3.467, 7.122], [8.768, 2.45, 10.385], [5.635, 9.679, 12.277], [10.188, 5.199, 8.527], [9.614, 4.097, 7.489], [8.882, 1.159, 12.619], [8.946, 6.193, 8.812], [3.477, 3.138, 6.453], [1.682, 4.962, 11.943], [4.702, 2.614, 8.534], [6.564, 4.303, 11.565], [8.775, 7.39, 12.235], [4.618, 2.57, 10.138], [4.295, 1.884, 7.15], [8.79, 2.66, 12.014], [2.595, 9.152, 6.105], [4.532, 5.652, 7.465], [8.241, 4.316, 5.156], [0.747, 9.041, 8.023], [3.56, 3.691, 10.636], [0.148, 4.942, 11.529], [7.832, 7.567, 10.901], [10.076, 6.429, 11.948], [8.18, 1.117, 6.118], [0.695, 7.567, 5.746], [9.844, 1.242, 8.127], [0.072, 10.287, 5.924], [0.232, 5.026, 5.275], [1.876, 0.135, 9.91], [2.716, 5.594, 5.689], [6.854, 4.629, 5.971], [5.634, 1.477, 6.338], [7.288, 1.22, 8.529], [7.54, 3.516, 12.644], [9.772, 1.103, 6.476], [9.507, 10.358, 11.865], [5.046, 8.304, 6.917], [3.22, 8.6, 8.647], [7.417, 5.1, 10.452], [7.645, 6.49, 9.682], [6.85, 6.189, 6.481], [1.775, 9.068, 9.312], [0.929, 5.877, 7.704], [10.278, 2.436, 5.678], [1.945, 0.626, 11.463], [7.044, 1.832, 7.033], [7.861, 6.843, 13.398], [3.031, 3.043, 21.831], [5.25, 1.142, 18.077], [1.782, 6.534, 23.417], [5.885, 4.789, 23.841], [3.923, 1.183, 16.493], [2.797, 10.004, 19.778], [0.636, 4.785, 23.844], [1.783, 3.037, 23.417], [4.187, 1.219, 19.985], [8.28, 3.036, 21.832], [6.867, 1.434, 19.594], [4.446, 3.215, 18.261], [9.694, 8.285, 22.313], [7.032, 3.037, 23.418], [4.221, 6.473, 18.123], [2.922, 3.097, 19.685], [0.638, 8.285, 23.838], [4.445, 8.289, 22.313], [5.56, 10.038, 22.028], [4.109, 4.803, 20.268], [5.525, 4.92, 17.706], [1.313, 3.022, 18.385], [0.638, 1.287, 23.84], [8.279, 6.54, 21.831], [9.388, 1.354, 20.204], [9.117, 2.923, 18.023], [5.466, 8.239, 18.544], [3.079, 4.79, 23.79], [8.034, 6.495, 19.608], [0.308, 6.533, 22.028], [7.409, 4.569, 16.421], [4.209, 8.272, 20.197], [1.66, 8.117, 19.728], [7.921, 10.078, 19.675], [9.379, 8.26, 20.157], [0.31, 3.037, 22.027], [3.029, 10.036, 21.83], [0.595, 1.19, 16.58], [9.695, 4.785, 22.314], [2.941, 8.171, 15.848], [6.872, 4.6, 19.32], [0.254, 1.274, 18.624], [1.403, 10.077, 18.293], [8.33, 1.29, 23.789], [1.781, 10.035, 23.415], [0.073, 8.354, 18.43], [1.708, 1.266, 20.066], [1.382, 6.78, 14.493], [9.695, 1.288, 22.314], [5.887, 1.287, 23.843], [7.031, 6.538, 23.416], [8.029, 3.045, 19.811], [3.08, 8.287, 23.788], [2.949, 6.49, 19.72], [3.079, 1.289, 23.783], [6.886, 8.254, 19.986], [8.326, 4.788, 23.786], [4.445, 4.788, 22.314], [9.389, 4.74, 20.093], [8.33, 8.288, 23.79], [8.279, 10.039, 21.832], [0.25, 4.856, 18.183], [5.559, 3.038, 22.029], [3.03, 6.538, 21.831], [5.888, 8.29, 23.84], [6.625, 2.04, 16.814], [0.306, 10.036, 22.028], [1.656, 5.008, 19.651], [4.447, 1.287, 22.312], [7.033, 10.038, 23.418], [5.558, 6.539, 22.026], [6.499, 9.935, 18.118], [1.703, 8.085, 12.56], [9.135, 2.53, 15.188], [5.488, 7.0, 14.611], [3.914, 2.648, 14.947], [8.076, 2.936, 16.525], [0.316, 4.284, 16.277], [3.566, 7.29, 12.694], [6.751, 5.38, 14.531], [9.488, 6.563, 18.222], [3.562, 6.099, 14.466], [3.973, 9.779, 18.12], [0.607, 10.447, 12.139], [5.649, 7.636, 12.624], [4.831, 4.613, 15.724], [9.374, 10.064, 18.322], [1.402, 6.524, 17.382], [3.503, 4.098, 13.347], [2.4, 10.216, 16.43], [0.412, 2.664, 15.619], [0.435, 8.635, 16.343]]}, "structure_after_r2SCAN": {"cell_angstrom": [10.5, 10.5, 29.0], "elements": "Si O Si O Si O Si Si O O O Si O Si O O O Si O O O O Si O Si O O O O Si O O O O O O Si Si Si Si Si O O O O O Si O O O O O O O O O Si O O O Si Si O O O Si O Si O O Si Si O O Hf Hf O O Hf O Hf O O O O Hf Hf O Hf O Hf O O Hf O O O O O Hf O Hf O O O O Hf O O O O Hf O O Hf O O Hf Hf O O Hf O Hf Hf O Hf O O O Hf O O O Hf O O O O O O Hf Hf O O Lu O O Lu Ge O O Lu O Lu O O Lu O O O O Lu Ge O", "tags": "010100001111110111111101100110010010111010000111100000100001010011010010121221122121122112221112211121211111221211112211122212121221221222121222111111111111111111111", "positions_angstrom": [[3.743, 9.258, 7.254], [6.124, 2.823, 10.796], [0.996, 9.025, 6.412], [4.45, 0.902, 10.612], [5.669, 6.847, 7.42], [3.729, 0.395, 7.467], [1.188, 6.043, 6.093], [9.689, 3.949, 5.862], [9.294, 8.775, 12.466], [2.052, 1.561, 14.515], [10.162, 3.518, 12.303], [8.734, 1.158, 9.31], [1.378, 8.042, 10.495], [2.724, 3.552, 11.944], [6.398, 7.084, 8.845], [6.812, 6.113, 17.545], [3.041, 10.112, 12.28], [1.23, 7.022, 15.464], [0.078, 4.535, 9.911], [9.032, 10.319, 10.231], [5.801, 5.088, 12.556], [1.981, 2.1, 11.716], [3.985, 4.706, 6.214], [4.898, 1.334, 13.179], [4.643, 0.19, 12.106], [5.349, 4.508, 5.289], [6.988, 3.467, 7.122], [8.85, 2.382, 10.376], [5.61, 9.442, 12.148], [10.188, 5.199, 8.527], [9.614, 4.097, 7.489], [8.811, 1.009, 12.537], [8.946, 6.193, 8.812], [3.477, 3.138, 6.453], [1.78, 4.87, 11.728], [4.702, 2.614, 8.534], [6.611, 4.141, 11.555], [8.808, 7.254, 12.227], [4.73, 2.419, 10.128], [4.295, 1.884, 7.15], [8.893, 2.539, 12.005], [2.595, 9.152, 6.105], [4.532, 5.652, 7.465], [8.241, 4.316, 5.156], [0.747, 9.041, 8.023], [3.744, 3.568, 10.701], [0.207, 4.805, 11.487], [7.788, 7.396, 10.947], [10.068, 6.264, 11.888], [8.18, 1.117, 6.118], [0.695, 7.567, 5.746], [9.844, 1.242, 8.127], [0.072, 10.287, 5.924], [0.232, 5.026, 5.275], [1.848, 0.068, 9.893], [2.716, 5.594, 5.689], [6.854, 4.629, 5.971], [5.634, 1.477, 6.338], [7.288, 1.22, 8.529], [7.705, 3.487, 12.601], [9.772, 1.103, 6.476], [9.499, 10.235, 11.796], [5.046, 8.304, 6.917], [3.22, 8.6, 8.647], [7.258, 4.99, 10.336], [7.608, 6.404, 9.664], [6.85, 6.189, 6.481], [1.768, 9.019, 9.305], [0.929, 5.877, 7.704], [10.278, 2.436, 5.678], [1.924, 0.51, 11.448], [7.044, 1.832, 7.033], [7.918, 6.728, 13.421], [3.158, 2.447, 21.347], [5.423, 0.497, 17.595], [1.909, 5.939, 22.933], [6.012, 4.194, 23.357], [4.115, 0.592, 16.033], [2.928, 9.4, 19.243], [0.762, 4.19, 23.36], [1.909, 2.442, 22.933], [4.32, 0.645, 19.52], [8.407, 2.441, 21.348], [7.005, 0.869, 19.101], [4.55, 2.555, 17.748], [9.821, 7.69, 21.829], [7.159, 2.442, 22.934], [4.275, 6.006, 17.652], [3.059, 2.448, 19.196], [0.765, 7.69, 23.354], [4.571, 7.694, 21.829], [5.686, 9.443, 21.544], [4.29, 4.242, 19.675], [5.537, 4.376, 17.548], [1.466, 2.385, 17.925], [0.764, 0.692, 23.356], [8.406, 5.945, 21.347], [9.508, 0.792, 19.745], [9.28, 2.418, 17.556], [5.607, 7.686, 18.073], [3.205, 4.195, 23.306], [8.167, 5.915, 19.17], [0.435, 5.938, 21.544], [7.464, 3.965, 16.203], [4.335, 7.684, 19.731], [1.77, 7.587, 19.271], [8.035, 9.499, 19.224], [9.497, 7.648, 19.68], [0.437, 2.442, 21.543], [3.156, 9.441, 21.346], [0.396, 0.645, 16.132], [9.822, 4.19, 21.83], [2.505, 8.047, 15.058], [6.996, 4.059, 19.036], [0.352, 0.66, 18.188], [1.553, 9.503, 17.676], [8.456, 0.695, 23.305], [1.908, 9.44, 22.931], [0.166, 7.782, 17.95], [1.833, 0.622, 19.596], [1.31, 6.173, 14.094], [9.822, 0.692, 21.83], [6.014, 0.692, 23.359], [7.158, 5.943, 22.932], [8.174, 2.476, 19.34], [3.206, 7.692, 23.304], [3.035, 5.972, 19.254], [3.206, 0.694, 23.299], [7.008, 7.672, 19.538], [8.453, 4.193, 23.302], [4.571, 4.193, 21.83], [9.552, 4.132, 19.643], [8.457, 7.692, 23.306], [8.406, 9.444, 21.348], [0.382, 4.27, 17.732], [5.685, 2.442, 21.545], [3.156, 5.942, 21.347], [6.014, 7.695, 23.356], [6.816, 1.338, 16.288], [0.433, 9.441, 21.544], [1.797, 4.448, 19.111], [4.574, 0.692, 21.828], [7.16, 9.442, 22.934], [5.685, 5.944, 21.542], [6.698, 9.329, 17.644], [1.856, 7.725, 12.504], [9.297, 2.274, 14.73], [5.481, 6.838, 14.648], [4.139, 2.328, 14.8], [8.173, 2.375, 16.082], [0.735, 3.76, 15.831], [3.694, 6.944, 12.583], [6.848, 5.251, 14.576], [9.622, 5.929, 17.785], [3.624, 5.782, 14.407], [4.184, 9.203, 17.68], [0.575, 10.414, 12.128], [5.727, 7.435, 12.622], [4.956, 4.29, 15.526], [9.51, 9.497, 17.926], [1.519, 6.162, 16.875], [3.317, 3.816, 13.406], [2.33, 10.077, 15.716], [0.543, 2.144, 15.21], [-0.02, 7.926, 15.883]]}, "run_times": ["melt and quench of 2 cells with the learned potential PET-MAD, 64 runs (165 atoms): 2,014 to 6,081 s each on 4 vCPUs (AMD EPYC, Intel Xeon).", "r²SCAN relaxation, 128 runs (165 atoms): 111 to 1,196 s each on 16 vCPUs (AMD EPYC, Intel Xeon).", "HSE06 single point, 4 runs (165 atoms): 721 to 975 s each on 16 vCPUs (AMD EPYC, Intel Xeon)."]}